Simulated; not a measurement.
{"series": "On surfaces of HfF₄, a metal atom takes 4 NMe₂ in exchange for the surface's halide", "what_changes": "the face or the site", "about": "These values are gathered from the members' own records, and the series may have further members that aren't given here. A pair of members is compared in the methods that have both. The methods disagree on it if two put it in opposite orders, each by more than any stated margin, and it's otherwise too close to tell if one is within that margin. Signs are counted likewise. A percentage is null where the mean size is within the margin. Agreement between methods doesn't show that they're right.", "quantities": [{"quantity": "the energy to take up the last ligand from its acid, in eV", "methods_and_checks": ["A model of a step in thermal atomic layer etching. Materials and reagents are varied systematically, so this pair needn't be a known or workable etch. Each value is the energy of its equation's right side less the left, so a large positive one is a very unfavourable step. What isn't in square brackets is a gas. Each gas is the one written molecule, though some would condense or form dimers, as those of Al and Ga do strongly. Plane-wave PAW DFT, with no zero-point terms. Learned potentials proposed the structures, r²SCAN+rVV10 converged them, and any other method is a single point on those. RPBE has no dispersion term, so can put a state that dispersion binds, as it does a large adsorbed molecule, far too high. This sort missed our check against the temperatures at which chlorosilanes and TiCl₄ begin to etch fluoride powders, which tests only an order. Over 17 cases, the energy of an atom's whole removal from one flat face in r²SCAN+rVV10 put 28 of 38 like pairs (74%) in the measured order, where the mark was 75% and chance gives 50%. Those cases rest on seven slabs, and no other ligand or sort of surface was tested. With two or more ligands on the atom, one search alone can miss a far lower form. "], "members": [{"member": "HfF₄(-111)", "note": "[Hf with 3 NMe₂] + HNMe₂ → [Hf with 4 NMe₂] + HF. NMe₂ is dimethylamide. By a learned potential, the surface with 3 NMe₂ on its Hf atom and 3 F fewer is metastable by about 0.6 eV. This slab ends otherwise than ZrF₄'s of the same face, with two terminal F on the site for one, so their difference isn't the element's.", "r²SCAN+rVV10": 2.29, "HSE06-D3(BJ)": 2.3, "rev-vdW-DF2": 2.34, "RPBE": 3.44, "ωB97M-V": 2.19}, {"member": "HfF₄(100)", "note": "[Hf with 3 NMe₂] + HNMe₂ → [Hf with 4 NMe₂] + HF. With 3 NMe₂, the Hf atom has moved 2.7 Å from its site, and is already partly removed. With 4 NMe₂, the Hf atom has moved 2.7 Å from its site, and is already partly removed. NMe₂ is dimethylamide. By a learned potential, the surface with 3 NMe₂ on its Hf atom and 3 F fewer is metastable by about 0.6 eV.", "r²SCAN+rVV10": 1.2, "HSE06-D3(BJ)": 1.13, "rev-vdW-DF2": 1.19, "RPBE": 1.87, "ωB97M-V": 1.13}, {"member": "HfF₄(100) with one added HfF₄ unit", "note": "[Hf with 3 NMe₂] + HNMe₂ → [Hf with 4 NMe₂] + HF. It starts from a rebuilt surface, 0.09 eV below the prepared one in r²SCAN+rVV10, in which the Hf atom has 6 F as neighbours. HSE06-D3(BJ), rev-vdW-DF2 and above all RPBE put the prepared surface below the rebuilt one, which shifts their values wherever only one side is rebuilt. With 3 NMe₂, the Hf atom has moved 2.3 Å from its place in the rebuilt surface, and is already partly removed. With 4 NMe₂, the Hf atom has moved 2.8 Å from its place in the rebuilt surface, and is already partly removed. NMe₂ is dimethylamide.", "r²SCAN+rVV10": 1.41, "HSE06-D3(BJ)": 1.31, "rev-vdW-DF2": 1.36, "ωB97M-V": 1.38}, {"member": "amorphous HfF₄", "note": "[Hf with 3 NMe₂] + HNMe₂ → [Hf with 4 NMe₂] + HF. With 4 NMe₂, the Hf atom has moved 4.4 Å from its site, and is already partly removed. NMe₂ is dimethylamide. By a learned potential, the surface with 3 NMe₂ on its Hf atom and 3 F fewer is metastable by about 0.5 eV. Its own record lists a doubt.", "r²SCAN+rVV10": 2.2, "HSE06-D3(BJ)": 1.71, "rev-vdW-DF2": 1.68, "ωB97M-V": 2.19}]}, {"quantity": "the energy for the atom to leave with its ligands, in eV", "methods_and_checks": ["A model of a step in thermal atomic layer etching. Materials and reagents are varied systematically, so this pair needn't be a known or workable etch. Each value is the energy of its equation's right side less the left, so a large positive one is a very unfavourable step. What isn't in square brackets is a gas. Each gas is the one written molecule, though some would condense or form dimers, as those of Al and Ga do strongly. Plane-wave PAW DFT, with no zero-point terms. Learned potentials proposed the structures, r²SCAN+rVV10 converged them, and any other method is a single point on those. RPBE has no dispersion term, so can put a state that dispersion binds, as it does a large adsorbed molecule, far too high. This sort missed our check against the temperatures at which chlorosilanes and TiCl₄ begin to etch fluoride powders, which tests only an order. Over 17 cases, the energy of an atom's whole removal from one flat face in r²SCAN+rVV10 put 28 of 38 like pairs (74%) in the measured order, where the mark was 75% and chance gives 50%. Those cases rest on seven slabs, and no other ligand or sort of surface was tested. With two or more ligands on the atom, one search alone can miss a far lower form. "], "members": [{"member": "HfF₄(-111)", "note": "[Hf with 4 NMe₂] → [vacancy] + Hf(NMe₂)₄. This slab ends otherwise than ZrF₄'s of the same face, with two terminal F on the site for one, so their difference isn't the element's.", "r²SCAN+rVV10": 2.65, "HSE06-D3(BJ)": 2.34, "rev-vdW-DF2": 1.78, "ωB97M-V": 2.75}, {"member": "HfF₄(100)", "note": "[Hf with 4 NMe₂] → [vacancy] + Hf(NMe₂)₄. With 4 NMe₂, the Hf atom has moved 2.7 Å from its site, and is already partly removed.", "r²SCAN+rVV10": 3.73, "HSE06-D3(BJ)": 3.39, "rev-vdW-DF2": 2.89, "RPBE": -0.2, "ωB97M-V": 3.9}, {"member": "HfF₄(100) with one added HfF₄ unit", "note": "[Hf with 4 NMe₂] → [vacancy] + Hf(NMe₂)₄. It starts from a rebuilt surface, 0.09 eV below the prepared one in r²SCAN+rVV10, in which the Hf atom has 6 F as neighbours. HSE06-D3(BJ), rev-vdW-DF2 and above all RPBE put the prepared surface below the rebuilt one, which shifts their values wherever only one side is rebuilt. With 4 NMe₂, the Hf atom has moved 2.8 Å from its place in the rebuilt surface, and is already partly removed.", "r²SCAN+rVV10": 3.33, "HSE06-D3(BJ)": 2.95, "rev-vdW-DF2": 2.48, "RPBE": -0.43, "ωB97M-V": 3.36}, {"member": "amorphous HfF₄", "note": "[Hf with 4 NMe₂] → [vacancy] + Hf(NMe₂)₄. With 4 NMe₂, the Hf atom has moved 4.4 Å from its site, and is already partly removed. By a learned potential, the surface with 4 NMe₂ on its Hf atom and 4 F fewer is metastable by about 0.3 eV. Its own record lists a doubt.", "r²SCAN+rVV10": 2.55, "HSE06-D3(BJ)": 2.56, "rev-vdW-DF2": 2.06, "RPBE": 0.06, "ωB97M-V": 2.61}]}, {"quantity": "the energy of the whole removal from this site, in eV", "methods_and_checks": ["A model of a step in thermal atomic layer etching. Materials and reagents are varied systematically, so this pair needn't be a known or workable etch. Each value is the energy of its equation's right side less the left, so a large positive one is a very unfavourable step. What isn't in square brackets is a gas. Each gas is the one written molecule, though some would condense or form dimers, as those of Al and Ga do strongly. Plane-wave PAW DFT, with no zero-point terms. Learned potentials proposed the structures, r²SCAN+rVV10 converged them, and any other method is a single point on those. RPBE has no dispersion term, so can put a state that dispersion binds, as it does a large adsorbed molecule, far too high. This sort missed our check against the temperatures at which chlorosilanes and TiCl₄ begin to etch fluoride powders, which tests only an order. Over 17 cases, the energy of an atom's whole removal from one flat face in r²SCAN+rVV10 put 28 of 38 like pairs (74%) in the measured order, where the mark was 75% and chance gives 50%. Those cases rest on seven slabs, and no other ligand or sort of surface was tested. With two or more ligands on the atom, one search alone can miss a far lower form. "], "members": [{"member": "HfF₄(-111)", "note": "[surface] + 4 HNMe₂ → [vacancy] + Hf(NMe₂)₄ + 4 HF. This slab ends otherwise than ZrF₄'s of the same face, with two terminal F on the site for one, so their difference isn't the element's.", "r²SCAN+rVV10": 7.73, "HSE06-D3(BJ)": 7.3, "rev-vdW-DF2": 6.91, "RPBE": 6.37, "ωB97M-V": 7.67}, {"member": "HfF₄(100)", "note": "[surface] + 4 HNMe₂ → [vacancy] + Hf(NMe₂)₄ + 4 HF.", "r²SCAN+rVV10": 8.42, "HSE06-D3(BJ)": 7.73, "rev-vdW-DF2": 7.25, "RPBE": 6.02, "ωB97M-V": 8.4}, {"member": "HfF₄(100) with one added HfF₄ unit", "note": "[surface] + 4 HNMe₂ → [vacancy] + Hf(NMe₂)₄ + 4 HF. It starts from a rebuilt surface, 0.09 eV below the prepared one in r²SCAN+rVV10, in which the Hf atom has 6 F as neighbours. HSE06-D3(BJ), rev-vdW-DF2 and above all RPBE put the prepared surface below the rebuilt one, which shifts their values wherever only one side is rebuilt.", "r²SCAN+rVV10": 6.99, "HSE06-D3(BJ)": 6.11, "rev-vdW-DF2": 5.83, "ωB97M-V": 6.98}, {"member": "amorphous HfF₄", "note": "[surface] + 4 HNMe₂ → [vacancy] + Hf(NMe₂)₄ + 4 HF. Its own record lists a doubt.", "r²SCAN+rVV10": 7.77, "HSE06-D3(BJ)": 7.23, "rev-vdW-DF2": 6.79, "RPBE": 5.92, "ωB97M-V": 7.77}]}, {"quantity": "the energy to take up the last ligand from another reagent, in eV", "methods_and_checks": ["A model of a step in thermal atomic layer etching. Materials and reagents are varied systematically, so this pair needn't be a known or workable etch. Each value is the energy of its equation's right side less the left, so a large positive one is a very unfavourable step. What isn't in square brackets is a gas. Each gas is the one written molecule, though some would condense or form dimers, as those of Al and Ga do strongly. Plane-wave PAW DFT, with no zero-point terms. Learned potentials proposed the structures, r²SCAN+rVV10 converged them, and any other method is a single point on those. RPBE has no dispersion term, so can put a state that dispersion binds, as it does a large adsorbed molecule, far too high. This sort missed our check against the temperatures at which chlorosilanes and TiCl₄ begin to etch fluoride powders, which tests only an order. Over 17 cases, the energy of an atom's whole removal from one flat face in r²SCAN+rVV10 put 28 of 38 like pairs (74%) in the measured order, where the mark was 75% and chance gives 50%. Those cases rest on seven slabs, and no other ligand or sort of surface was tested. With two or more ligands on the atom, one search alone can miss a far lower form. "], "members": [{"member": "HfF₄(-111)", "note": "[Hf with 3 NMe₂] + Ga(NMe₂)₃ → [Hf with 4 NMe₂] + GaF(NMe₂)₂. By a learned potential, the surface with 3 NMe₂ on its Hf atom and 3 F fewer is metastable by about 0.6 eV. This slab ends otherwise than ZrF₄'s of the same face, with two terminal F on the site for one, so their difference isn't the element's.", "r²SCAN+rVV10": 1.56, "HSE06-D3(BJ)": 1.62, "rev-vdW-DF2": 1.65, "RPBE": 2.53, "ωB97M-V": 1.49}, {"member": "HfF₄(100)", "note": "[Hf with 3 NMe₂] + Ga(NMe₂)₃ → [Hf with 4 NMe₂] + GaF(NMe₂)₂. With 3 NMe₂, the Hf atom has moved 2.7 Å from its site, and is already partly removed. With 4 NMe₂, the Hf atom has moved 2.7 Å from its site, and is already partly removed. By a learned potential, the surface with 3 NMe₂ on its Hf atom and 3 F fewer is metastable by about 0.6 eV.", "r²SCAN+rVV10": 0.47, "HSE06-D3(BJ)": 0.45, "rev-vdW-DF2": 0.5, "RPBE": 0.96, "ωB97M-V": 0.43}, {"member": "HfF₄(100) with one added HfF₄ unit", "note": "[Hf with 3 NMe₂] + Ga(NMe₂)₃ → [Hf with 4 NMe₂] + GaF(NMe₂)₂. It starts from a rebuilt surface, 0.09 eV below the prepared one in r²SCAN+rVV10, in which the Hf atom has 6 F as neighbours. HSE06-D3(BJ), rev-vdW-DF2 and above all RPBE put the prepared surface below the rebuilt one, which shifts their values wherever only one side is rebuilt. With 3 NMe₂, the Hf atom has moved 2.3 Å from its place in the rebuilt surface, and is already partly removed. With 4 NMe₂, the Hf atom has moved 2.8 Å from its place in the rebuilt surface, and is already partly removed.", "r²SCAN+rVV10": 0.67, "HSE06-D3(BJ)": 0.63, "rev-vdW-DF2": 0.67, "ωB97M-V": 0.68}, {"member": "amorphous HfF₄", "note": "[Hf with 3 NMe₂] + Ga(NMe₂)₃ → [Hf with 4 NMe₂] + GaF(NMe₂)₂. With 4 NMe₂, the Hf atom has moved 4.4 Å from its site, and is already partly removed. By a learned potential, the surface with 3 NMe₂ on its Hf atom and 3 F fewer is metastable by about 0.5 eV. Its own record lists a doubt.", "r²SCAN+rVV10": 1.47, "HSE06-D3(BJ)": 1.03, "rev-vdW-DF2": 0.99, "RPBE": -0.13, "ωB97M-V": 1.49}]}, {"quantity": "the energy of the whole removal from this site by that reagent, in eV", "methods_and_checks": ["A model of a step in thermal atomic layer etching. Materials and reagents are varied systematically, so this pair needn't be a known or workable etch. Each value is the energy of its equation's right side less the left, so a large positive one is a very unfavourable step. What isn't in square brackets is a gas. Each gas is the one written molecule, though some would condense or form dimers, as those of Al and Ga do strongly. Plane-wave PAW DFT, with no zero-point terms. Learned potentials proposed the structures, r²SCAN+rVV10 converged them, and any other method is a single point on those. RPBE has no dispersion term, so can put a state that dispersion binds, as it does a large adsorbed molecule, far too high. This sort missed our check against the temperatures at which chlorosilanes and TiCl₄ begin to etch fluoride powders, which tests only an order. Over 17 cases, the energy of an atom's whole removal from one flat face in r²SCAN+rVV10 put 28 of 38 like pairs (74%) in the measured order, where the mark was 75% and chance gives 50%. Those cases rest on seven slabs, and no other ligand or sort of surface was tested. With two or more ligands on the atom, one search alone can miss a far lower form. "], "members": [{"member": "HfF₄(-111)", "note": "[surface] + 4 Ga(NMe₂)₃ → [vacancy] + Hf(NMe₂)₄ + 4 GaF(NMe₂)₂. This slab ends otherwise than ZrF₄'s of the same face, with two terminal F on the site for one, so their difference isn't the element's.", "r²SCAN+rVV10": 4.79, "HSE06-D3(BJ)": 4.57, "rev-vdW-DF2": 4.14, "RPBE": 2.73, "ωB97M-V": 4.88}, {"member": "HfF₄(100)", "note": "[surface] + 4 Ga(NMe₂)₃ → [vacancy] + Hf(NMe₂)₄ + 4 GaF(NMe₂)₂.", "r²SCAN+rVV10": 5.48, "HSE06-D3(BJ)": 5.0, "rev-vdW-DF2": 4.48, "RPBE": 2.37, "ωB97M-V": 5.61}, {"member": "HfF₄(100) with one added HfF₄ unit", "note": "[surface] + 4 Ga(NMe₂)₃ → [vacancy] + Hf(NMe₂)₄ + 4 GaF(NMe₂)₂. It starts from a rebuilt surface, 0.09 eV below the prepared one in r²SCAN+rVV10, in which the Hf atom has 6 F as neighbours. HSE06-D3(BJ), rev-vdW-DF2 and above all RPBE put the prepared surface below the rebuilt one, which shifts their values wherever only one side is rebuilt.", "r²SCAN+rVV10": 4.05, "HSE06-D3(BJ)": 3.38, "rev-vdW-DF2": 3.06, "ωB97M-V": 4.19}, {"member": "amorphous HfF₄", "note": "[surface] + 4 Ga(NMe₂)₃ → [vacancy] + Hf(NMe₂)₄ + 4 GaF(NMe₂)₂. Its own record lists a doubt.", "r²SCAN+rVV10": 4.83, "HSE06-D3(BJ)": 4.5, "rev-vdW-DF2": 4.02, "RPBE": 2.28, "ωB97M-V": 4.98}]}]}